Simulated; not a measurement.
{"formula": "Ag5SbS4", "space_group": "Cmc2_1", "property": "an insulator's band gap by Slater's half-occupation idea, a semilocal stand-in for GW", "method": {"name": "the DFT-1/2 method, starting from the crystal as relaxed in r²SCAN", "program": "VASP 6.6.1; Quantum ESPRESSO 7.5 for the free atoms' tabulated potentials", "run_in": "PBEsol-1/2", "in_general": "Ferreira, Marques and Teles's method (2008) adds to PBEsol the change in an atom's potential on losing half an electron, cut off to give the widest gap. It is self-consistent, without spin–orbit coupling. Against Tran and Blaha's measured gaps (2017), ours average 0.3 eV too wide for 32 semiconductors (at worst 1.0), and too narrow for five wide-gap oxides (0.5), seven wide-gap halides (1.0), and copper(I) oxide and halides (0.9). Quantum ESPRESSO's atomic code gives that change in the potential, and VASP the levels. Our own scripts trim the change, add it to the PAW data, choose the shells and radii, and find the band edges.", "caveats": ["Its base functional and its rule for d shells were kept here partly because the alternatives overshot measured gaps further, and this crystal may have been among those compared."]}, "notes": ["In plain PBEsol, the valence top's projection on the atoms' orbitals is 49% Ag d and 47% S p. Half an electron was taken from each of Ag 4d and S 3p."], "values": {"band_gap_in_PBEsol-1/2_in_eV": 1.83, "excess_of_the_least_direct_gap_over_the_band_gap_in_PBEsol-1/2_in_eV": 0.02}, "structure": {"cell": {"a": 7.79, "b": 12.387, "c": 8.811}, "sites": [["Ag", "4a", 0, 0.1426, 0], ["Ag", "8b", 0.1927, 0.0592, 0.3485], ["Ag", "8b", 0.1845, 0.3776, 0.161], ["Sb", "4a", 0, 0.3267, 0.5645], ["S", "4a", 0, 0.0254, 0.6522], ["S", "4a", 0, 0.4843, 0.9713], ["S", "8b", 0.2318, 0.2659, 0.3974]], "relaxed_in": "r²SCAN", "starting_structure": "a measured one from the Crystallography Open Database"}, "notes_on_the_results": {"notes": ["Band gap in PBEsol-1/2, by VASP, on the structure that r²SCAN gave: 1.83 eV, indirect, from a point near k = (0, 0.22, 0) to Γ. At their nearest, the two edges' k-points lie 0.11 Å⁻¹ apart. The least direct gap is 1.85 eV, at Γ. Here k is in the reciprocal axes of the conventional cell.", "The radii were scanned on a coarser k-mesh, where plain PBEsol gives a gap of 0.55 eV. Each shell was scanned with the other kept shells corrected. With Ag 4d's potential cut off at 0.94, 1.10 and 1.29 Å, the gap is 1.77, 1.85 and 1.77 eV, against 1.15 without it, so 1.10 Å was taken. With S 3p's potential cut off at 1.57, 1.84 and 2.15 Å, the gap is 1.73, 1.85 and 1.73 eV, against 0.96 without it, so 1.84 Å was taken.", "With the correction, the projection is 49% Ag d and 49% S p at the valence top, and 30% Ag s, 28% S s, 19% Ag d and 15% S p at the conduction bottom. Only 47% of the bottom projects on the atoms' orbitals, so much of it lies outside their spheres, which those shares don't show.", "Band gap in r²SCAN itself, by our DFT code in the ground state: 1.01 eV, direct, at Γ."]}, "run_times": {"this_calculation": ["VASP, PBEsol-1/2 ground state and band-edge search, with the coarser runs that choose the correction (20 atoms, 36 k-points): 32 min on 16 vCPUs (AMD EPYC)."]}}